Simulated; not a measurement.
{"formula": "Y2Co3Si5", "space_group": "C2/c", "property": "altermagnetism and spin splitting", "method": {"name": "r²SCAN", "program": "dft", "known_error": "Its classing of a given order agreed with a second analysis for all 137 antiferromagnets in our tests, so it is as sure as the calculated order and structure."}, "notes": ["The remaining notes are on the crystal's structure and ground state.", "r²SCAN can give a metal moments that are too large, or that the real one lacks, and can choose the wrong order."], "caution": "The crystal's structure or ground state is in some doubt; see the notes after the results.", "structure": {"cell": {"a": 10.7, "b": 11.362, "c": 5.488, "beta": 118.67}, "sites": [["Y", "8f", 0.2344, 0.135, 0.2364], ["Co", "4e", 0, 0.5045, 0.25], ["Co", "8f", 0.0996, 0.1374, 0.6273], ["Si", "4e", 0, 0.0118, 0.25], ["Si", "4e", 0, 0.2676, 0.25], ["Si", "4e", 0, 0.7163, 0.25], ["Si", "8f", 0.1608, 0.4001, 0.1632]], "relaxed_in": "r²SCAN", "starting_structure": "a calculated one from the Materials Project"}, "values": {"is_altermagnet": false, "largest_spin_moment_within_a_sphere_μB": 0.64}, "ground_state": {"method": "r²SCAN", "program": "dft", "energy_above_hull_meV_per_atom": 0, "magnetic_order": "antiferromagnetic", "kind_of_order_is_decided_in_this_method": false}, "notes_on_the_results": {"notes": ["In the calculated order, spins are parallel out to 5.49 Å, and opposed in all of the Co1–Co1 pairs at 7.29 Å and in all at 7.45 Å. An element's sites are numbered as they come in the structure. The real crystal's pattern can be another.", "It isn't an altermagnet, since a translation takes one spin's atoms to the other's, which makes the two spins' bands the same at every k-point. None of the orders that were searched is one.", "The remaining notes are on the crystal's structure and ground state.", "The magnetic order is undecided, since the lowest states are too close to rank with confidence."]}}